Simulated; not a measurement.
{"formula": "MgB2C2", "space_group": "Cmce", "property": "point defect", "of": {"defect": "B on C's site", "site": ["C", "8f", 0, 0.0795, 0.7696]}, "method": {"name": "HSE06 supercell at one k-point, with the atoms held where r²SCAN left them after a search in PBEsol, and corrected for its size", "program": "VASP 6.6.1, with our DFT code for the band gap and the permittivities, our DFT code for the step to the valence-band top, and pydefect 0.10.1 for the correction", "known_error": "This sort of defect wasn't checked systematically, but donors' levels deeper than 0.1 eV were 0.3 eV from measured ones on average, and anion vacancies' 0.5 eV. Any check of this hybrid's levels against measurement, here or in the notes, used r²SCAN's step from the supercell's highest filled level to the valence-band top. None was repeated with the hybrid's own step, which is used here. That step is calculated in our DFT code, and is taken to be the same in VASP."}, "notes": ["Only the nearest neighbours are listed, so longer bonds may be left out.", "The remaining notes are on the crystal's structure and ground state.", "The gap in r²SCAN is typically 20 to 30% too narrow, by our tests."], "caution": "Some of these results are doubtful; see the notes after them.", "values": {"host_band_gap_eV": 1.89, "stable_charges": [1, 0, -1], "transition_levels": [{"charges": "+1/0", "above_valence_band_eV": 0.02, "below_conduction_band_eV": 1.87}, {"charges": "0/-1", "above_valence_band_eV": 0.45, "below_conduction_band_eV": 1.44}]}, "structure": {"cell": {"a": 10.881, "b": 9.429, "c": 7.413}, "sites": [["Mg", "8d", 0.1523, 0, 0], ["Mg", "8f", 0, 0.221, 0.4893], ["B", "8e", 0.25, 0.0941, 0.25], ["B", "8f", 0, 0.0883, 0.2242], ["B", "16g", 0.1278, 0.1592, 0.7448], ["C", "8e", 0.25, 0.4267, 0.25], ["C", "8f", 0, 0.0795, 0.7696], ["C", "16g", 0.1245, 0.1746, 0.2238]], "relaxed_in": "r²SCAN", "starting_structure": "a calculated one from the Materials Project"}, "ground_state": {"method": "r²SCAN", "program": "our DFT code", "energy_above_hull_meV_per_atom": 0, "magnetic_order": "none"}, "notes_on_the_results": {"notes": ["Charges from +1 to −1 were calculated, in a supercell of 120 atoms whose images lie 10.3 Å apart. There, at one mean-value k-point, away from Γ, VASP relaxed eight defect structures with PBEsol, and then, with r²SCAN, the best at each charge that the defect held. A relaxation stops, often at its first step in the second functional, once it is predicted to gain under 4 meV more in the first or 8 meV in the second, and that gain is counted. One that runs out of steps may have up to 50 meV left. The size correction (after Kumagai and Oba) uses a static permittivity of 9.4 to 14.5 by axis. Of three sites it is on the one that is lowest at a charge of −1, by 0.30 and 0.82 eV in PBEsol. Its other charges were started only there, and on another site its levels may differ.", "VASP then ran HSE06 on four of the defect's structures and on the perfect cell, with the atoms held. Those are the states that were stable in r²SCAN or might become so, and the hybrid hasn't tested any other charge. The valence-band top is the perfect cell's highest level, moved by HSE06's own step from its k-point to the true top, and the gap of 1.9 eV is HSE06's by our DFT code. The step from the perfect cell's highest filled level to the valence-band top is 0.09 eV, by two HSE06 runs in our DFT code on r²SCAN's structures: the perfect supercell at its one k-point, and the crystal's own cell on a k-mesh. Having only one k-point shifts that level, usually downwards through the exact exchange, and counting the step from it cancels that error.", "As the Fermi level rises through the gap, the defect's charge goes from +1 to 0, then −1. (+1/0) lies 0.02 eV above the valence-band top and 1.87 eV below the conduction-band bottom. (0/−1) lies 0.45 eV above the valence-band top and 1.44 eV below the conduction-band bottom.", "Counting from the valence-band top, the study from r²SCAN's energies, in the same gap, has (+1/0) at 0.33 eV; (0/−1) at 0.74 eV. Not all of that study's levels are settled.", "At a charge of −1, it has 3 B at 1.66 Å and 4 Mg at 2.37 to 2.47 Å, where C had 3 B at 1.59 Å and 4 Mg at 2.49 Å. At a charge of 0, with one unpaired electron, it has 3 B at 1.64 to 1.71 Å and 4 Mg at 2.43 to 2.48 Å, where C had 3 B at 1.59 Å and 4 Mg at 2.49 Å. At a charge of +1, it has 3 B at 1.63 to 1.75 Å and 2 Mg at 2.46 Å, where C had 3 B at 1.59 Å and 2 Mg at 2.48 Å.", "The level (+1/0) lies so near the valence-band top that the charge +1 may not be stable."]}, "run_times": {"this_property": ["Our DFT code, r²SCAN single point (40 atoms, 32 k-points): 12 s on 4 vCPUs (AMD EPYC).", "Our DFT code, HSE06 single point with band energies (40 atoms, 48 k-points, bands at 3 k-points): 4.1 min on 16 vCPUs (AMD EPYC).", "Our DFT code, r²SCAN single point with band energies (40 atoms, 48 k-points, bands at 4 k-points): 7 s on 16 vCPUs (AMD EPYC).", "Our DFT code, r²SCAN DFPT Γ-point phonons, permittivity and Born charges with their ground state (40 atoms, 72 k-points, further k-points of its own for the field's response): 3.1 min on 16 vCPUs (AMD EPYC).", "pydefect, finite-size charge corrections, 15 runs: 2 to 8 s each on 4 vCPUs, summing to 51 s.", "Our DFT code, HSE06 single point of the perfect supercell for the step to the valence-band top (120 atoms, 1 k-point): 35 s on 16 vCPUs (Intel Xeon).", "Our DFT code, HSE06 single point with band edges for the step to the valence-band top (40 atoms, 64 k-points): 70 s on 16 vCPUs (Intel Xeon).", "Its runs, timed or not, include those on the perfect crystal, and the semilocal search for the defect's structures."]}}